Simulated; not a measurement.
{"formula": "Mn2ZrSe4", "space_group": "P4_122", "property": "electric field gradients and quadrupole couplings", "method": {"name": "r²SCAN", "program": "dft", "known_error": "In our tests on 74 crystals, none a known magnet or with a U, 83 quadrupole couplings lay typically 10% from the measured ones, but small ones can be far off, and in four salts with nearly degenerate d orbitals Fe's Mössbauer splittings were mostly 1.6 to 3 times too large."}, "notes": ["The gradients are for atoms at rest. Vzz is the tensor's principal value of largest size. A coupling is the size of eQVzz/h, for the isotope's tabulated quadrupole moment Q (Stone, IAEA, INDC(NDS)-0833, 2021). A site's number counts its element's sites in the structure's order.", "The gradients are those of the magnetic state, whose order, uneven filling of the orbitals or slight distortion can give a site a gradient or an asymmetry that the structure's symmetry forbids. Where it makes a site's atoms differ, the largest is given. An NQR line leaves out the hyperfine field of that order, which would split it.", "The remaining notes are on the crystal's structure and ground state.", "r²SCAN can choose the wrong magnetic order, or give one to a crystal that really has none."], "caution": "The crystal's structure or ground state is in some doubt; see the notes after the results.", "structure": {"cell": {"a": 7.847, "c": 11.012}, "sites": [["Mn", "4a", 0, 0.2483, 0], ["Mn", "4c", 0.2484, 0.2484, 0.375], ["Zr", "4b", 0.5, 0.2364, 0], ["Se", "8d", 0.0125, 0.2485, 0.7557], ["Se", "8d", 0.2533, 0.4865, 0.9946]], "relaxed_in": "r²SCAN", "starting_structure": "a calculated one from the Alexandria database"}, "values": {"sites": {"Mn1": {"Vzz_1e21_V_per_m2": -0.38, "asymmetry": 0.52, "Vzz_axis": "at 16° to its shortest bond (to Se)", "isotope": "55Mn", "quadrupole_coupling_size_MHz": 3.05, "highest_NQR_line_MHz": 0.872}, "Mn2": {"Vzz_1e21_V_per_m2": 1.21, "asymmetry": 0.5, "Vzz_axis": "at 89° to its shortest bond (to Se)", "isotope": "55Mn", "quadrupole_coupling_size_MHz": 9.63, "highest_NQR_line_MHz": 2.76}, "Zr": {"Vzz_1e21_V_per_m2": 1.12, "asymmetry": 0.6, "isotope": "91Zr", "quadrupole_coupling_size_MHz": 4.76, "highest_NQR_line_MHz": 1.35}, "Se1": {"Vzz_1e21_V_per_m2": 4.72, "asymmetry": 0.77}, "Se2": {"Vzz_1e21_V_per_m2": 4.61, "asymmetry": 0.31}}}, "ground_state": {"method": "r²SCAN", "program": "dft", "energy_above_hull_meV_per_atom": 44, "magnetic_order": "ferrimagnetic"}, "notes_on_the_results": {"notes": ["By Löwdin's projections, Mn1's d orbitals hold 5.36 electrons, and dxy + dx²−y² − (dxz + dyz)/2 − dz² is 0.00, with z along the axis of Vzz; Mn2's d orbitals hold 5.37 electrons, and dxy + dx²−y² − (dxz + dyz)/2 − dz² is +0.03, with z along the axis of Vzz. These counts move charge from anions to cations, so they compare only between sites with like neighbours, and to about 0.03 electron. A positive imbalance makes Vzz more positive, but uneven p orbitals, which aren't counted, often outweigh it.", "The remaining notes are on the crystal's structure and ground state.", "Calculated moments can open a gap as narrow as this crystal's in one that is really a metal, as r²SCAN's do in TaSe₂, though a real gap may also be wider."]}, "run_times": {"this_property": ["r²SCAN single point with electric field gradients (28 atoms, 64 k-points, spin-polarised): 60 s on 16 vCPUs (AMD EPYC).", "r²SCAN single point (28 atoms, 64 k-points, spin-polarised): 1.9 min on 16 vCPUs (AMD EPYC).", "Together these used 47 vCPU-minutes."]}}